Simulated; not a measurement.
{"formula": "Mg2As2O7", "space_group": "C2/m", "property": "surface energy and band edges", "of": {"face": "(0 1 0)", "termination": "Mg, with 2 O at 0.21 Å beneath it as cut"}, "method": {"name": "r²SCAN on a slab, with HSE06 for the band edges that are marked so", "program": "dft", "known_error": "In our tests on ten faces, ionisation energies were on average 0.4 eV off in HSE06 and 0.8 in r²SCAN, and up to 1.1 and 1.7 too low (MgO), and seven faces' affinities 0.3 and 0.4 eV off on average, and up to 0.9 and 1.2; the surface energy is untested."}, "notes": ["The band edges are the crystal's own, and leave out the face's states in the gap.", "The cut breaks 13.1 Mg–O (2.05 Å) bonds per nm², for the two new faces together.", "The slab is bare and stoichiometric. A learned potential (PET-OMat) chose its cut and starting positions, from which r²SCAN relaxed it, with its middle held. A reconstruction may have been missed.", "The remaining notes are on the crystal's structure and ground state.", "The gap in r²SCAN is typically 20 to 30% too narrow, by our tests."], "structure": {"cell": {"a": 6.564, "b": 8.528, "c": 4.773, "beta": 103.41}, "sites": [["Mg", "4g", 0, 0.3109, 0], ["As", "4i", 0.2344, 0, 0.4014], ["O", "2c", 0, 0, 0.5], ["O", "4i", 0.4025, 0, 0.7255], ["O", "8j", 0.2338, 0.1639, 0.2093]], "relaxed_in": "r²SCAN", "starting_structure": "a measured one from the Crystallography Open Database", "slab": {"atoms": 55, "thickness_A": 21.3, "surface_cell": {"a": 4.77, "b": 6.56, "gamma": 76.6}}}, "values": {"surface_energy_J_per_m2": 0.9, "ionisation_energy_eV": 7.65, "electron_affinity_eV": 3.35, "ionisation_energy_hse06_eV": 8.54, "electron_affinity_hse06_eV": 3.01, "gap_at_face_eV": 3.92, "filled_surface_states_above_valence_top_eV": 0.39, "tensile_surface_stress_averaged_over_directions_N_per_m": 0.6, "outer_atoms_move_out_from_slab_middle_A": {"Mg": -0.32}}, "ground_state": {"method": "r²SCAN", "program": "dft", "energy_above_hull_meV_per_atom": 0, "magnetic_order": "none"}, "run_times": {"this_property": ["The learned potential PET-OMat, first guess at the structure, which DFT may not use (11 atoms): 8 s on 4 vCPUs (Intel Xeon).", "The learned potential PET-OMat, screening and relaxations of candidate slabs, 3 runs (at most 128 atoms): from 2.2 min (1 face) to 8.6 min (14 faces) on 16 vCPUs, summing to 15 min.", "r²SCAN relaxation in a fixed cell (33 atoms, 12 k-points, cell with vacuum, 6 steps): 3 s on one H100 GPU.", "r²SCAN relaxation in a fixed cell, 5 runs (cell with vacuum): from 16 s (44 atoms, 12 k-points, 4 steps) to 36 s (66 atoms, 9 k-points, 7 steps) on 16 vCPUs, summing to 1.9 min.", "r²SCAN single point, 6 runs: from 10 s (11 atoms, 96 k-points) to 29 s (33 atoms, 20 k-points, cell with vacuum) on 4 vCPUs, summing to 92 s.", "r²SCAN single point, 6 runs (cell with vacuum): from 8 s (44 atoms, 6 k-points) to 23 s (55 atoms, 20 k-points) on 16 vCPUs (AMD EPYC), summing to 90 s.", "r²SCAN single point with band energies, 3 runs (cell with vacuum): from 40 s (44 atoms, 20 k-points, bands at 38 k-points) to 51 s (66 atoms, 12 k-points, bands at 29 k-points) on 16 vCPUs (AMD EPYC), summing to 2.3 min.", "r²SCAN single point with band energies, 2 runs (11 atoms, bands at 1 k-point): 6 s (48 k-points) and 8 s (75 k-points) on 4 vCPUs (AMD EPYC).", "HSE06 single point with band energies (11 atoms, 48 k-points, bands at 1 k-point): 12 s on 16 vCPUs (Intel Xeon 6975P-C).", "HSE06 single point, 3 runs (cell with vacuum): from 2.0 min (33 atoms, 6 k-points) to 7.3 min (44 atoms, 6 k-points) on 16 vCPUs (AMD EPYC), summing to 13 min.", "Together these used 9.0 vCPU-hours and 3 s of an H100.", "These runs were for 3 cuts of its faces together."]}}